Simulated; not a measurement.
{"formula": "Li2CuUSe4", "space_group": "P2/m", "property": "magnetic ground state among collinear orders", "method": {"name": "r²SCAN", "program": "dft", "known_error": "On compounds of Ce, Yb and the actinides in our tests, it told rightly whether a magnet has a net moment or is an antiferromagnet in 29 of 41, and gave moments to 30 of 43 that have no magnetic order. Its competing phases and elements may have used any of our builds. Put on one zero, their energies agreed within 0.13 meV per atom in nine of ten, but about one magnetic run in fifty ended in another state."}, "notes": ["The moments are spins alone, and a site's is that within a sphere whose radius is about 0.4 of its atom's shortest bond.", "A label such as Se1 counts that element's sites, in the structure's order.", "The values with spin–orbit coupling rest on a further run, with no atom moved and the spins started along c. All the others leave it out. A small change in an actinide's spin doesn't show that the coupling matters little.", "A partly filled 5f shell has several states in r²SCAN, and a calculation can end in one that is up to 0.1 eV per atom above the lowest, with another gap and another ranking of the magnetic orders.", "The moments on uranium are the spins alone, without the orbital moment, which opposes the spin and is usually as large or larger. The real moments on uranium, and their order, may be quite different, or they may vanish.", "r²SCAN puts the filled 5f levels of uranium too high and the empty ones too low, which can close a gap.", "r²SCAN can give a metal moments that are too large, or that the real one lacks, and can choose the wrong order."], "caution": "Some of these results are doubtful; see the notes after them.", "structure": {"cell": {"a": 6.411, "b": 4.06, "c": 6.801, "beta": 107.08}, "sites": [["Li", "1a", 0, 0, 0], ["Li", "1e", 0.5, 0.5, 0], ["Cu", "1f", 0, 0.5, 0.5], ["U", "1g", 0.5, 0, 0.5], ["Se", "2m", 0.2474, 0, 0.7537], ["Se", "2n", 0.2339, 0.5, 0.2617]], "relaxed_in": "r²SCAN", "starting_structure": "a calculated one from the Alexandria database"}, "values": {"magnetic_order": "antiferromagnetic", "kind_of_order_is_decided_in_this_method": true, "net_moment_μB_per_formula_unit": 0.0, "site_moments_μB": {"Cu": [0.2, -0.2], "U": [1.69, -1.69], "Se1": [0.11, -0.11], "Se2": [0.09, -0.09]}, "with_spin_orbit": {"sizes_of_spin_moments_μB": {"Cu": 0.18, "U": 1.54}}, "without_it_on_the_same_k_points": {"sizes_of_spin_moments_μB": {"Cu": 0.22, "U": 1.67}}, "list_of_orders": [{"order": "the ground state's order (spins opposed in none of the U–U pairs at 4.06 Å, none at 6.41 Å and all at 6.80 Å)", "energy_meV_per_magnetic_atom": -4.8}, {"order": "spins opposed in none of the U–U pairs at 4.06 Å, none at 6.41 Å and half at 6.80 Å", "energy_meV_per_magnetic_atom": -2.2}, {"order": "parallel spins", "energy_meV_per_magnetic_atom": 0}, {"order": "spins opposed in none of the U–U pairs at 4.06 Å, all at 6.41 Å and none at 6.80 Å", "energy_meV_per_magnetic_atom": 6.2}, {"order": "spins opposed in all of the U–U pairs at 4.06 Å, none at 6.41 Å and all at 6.80 Å", "energy_meV_per_magnetic_atom": 60}]}, "ground_state": {"method": "r²SCAN", "program": "dft", "energy_above_hull_meV_per_atom": 76}, "notes_on_the_results": {"notes": ["By their coarse meshes of k-points, the list's energies can be several meV off.", "Spins are parallel out to 6.41 Å, and opposed in all of the U–U pairs at 6.80 Å and in none at 7.59 Å. The spins form alternating (001) layers, 6.5 Å apart.", "This is the lowest state found from 11 collinear starts. The list's distances and energies, per U, are from rougher runs with fewer k-points, on the structure relaxed from parallel spins. With the two compared states relaxed and with the full k-points, this state lies 7.6 meV per U below parallel spins. The list leaves out further states, from +7.0 up.", "Spin–orbit coupling takes the ground state's density of states at the Fermi level from 0.34 to 0.54 per eV per atom. So large a change may come from a sharp peak, and is then unreliable."]}}